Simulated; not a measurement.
{"formula": "Hg3(SeO4)(TeO3)2", "space_group": "P2_1", "property": "effective masses", "method": {"name": "r²SCAN+rVV10 without spin–orbit coupling or phonons, as the bare bands' conductivity masses, averaged over each edge's carriers at 300 K", "program": "The DFT code and BoltzTraP2 26.3.1", "known_error": "We have no test on bands as narrow as its holes', whose masses depend strongly on the functional, and whose real carriers often hop as small polarons, while in our tests the electrons' masses of 12 semiconductors were 8% off HSE06's."}, "notes": ["The layers lie in the bc plane.", "A carrier's mass is the harmonic mean over directions.", "The distance to the next band is the least at one k-point, among the states within 0.1 eV of the edge.", "A density-of-states mass gives the effective density of states at 300 K, and can lie under the conductivity mass where a band isn't parabolic.", "Spin–orbit coupling on its heavy atoms can change the masses markedly.", "Coordinates of k are in the reciprocal axes of the conventional cell.", "The remaining notes are on the crystal's structure and ground state.", "The gap in r²SCAN+rVV10 is typically 20 to 30% too narrow, by our tests."], "caution": "Some of these results are doubtful; see the notes after them.", "structure": {"cell": {"a": 8.344, "b": 5.428, "c": 11.231, "beta": 109.59}, "sites": [["Hg", "2a", 0.0081, -0.0049, 0.3709], ["Hg", "2a", 0.0113, 0.026, 0.8858], ["Hg", "2a", 0.3051, 1, 0.6989], ["Te", "2a", 0.2786, 0.4853, 0.4456], ["Te", "2a", 0.3041, 0.5286, 0.9465], ["Se", "2a", 0.3513, 1.0073, 0.2154], ["O", "2a", 0.086, 0.3758, 0.3123], ["O", "2a", 0.1209, 0.6634, 0.9868], ["O", "2a", 0.147, 0.6878, 0.5161], ["O", "2a", 0.1637, 0.3323, 0.8097], ["O", "2a", 0.2235, 0.8368, 0.2676], ["O", "2a", 0.2623, 0.1907, 0.5314], ["O", "2a", 0.243, 0.1867, 0.0978], ["O", "2a", 0.3217, 0.8235, 0.8638], ["O", "2a", 0.4689, 0.1809, 0.334], ["O", "2a", 0.4761, 0.8221, 0.1689]], "relaxed_in": "r²SCAN+rVV10", "starting_structure": "a calculated one from the Materials Project"}, "values": {"electron_mass_mₑ": 1.1, "electron_masses_by_direction_mₑ": {"at 9° from c": 0.74, "along b": 1.2, "at 9° from the normal to the bc plane": 2.0}, "electron_mass_within_layers_mₑ": 0.94, "electron_density_of_states_mass_mₑ": 1.1, "effective_density_of_conduction_states_at_300_K_per_cm3": 3e+19, "conduction_bottom_at": "zone-boundary point k = (0.5, 0, 0)", "distance_to_the_next_conduction_band_eV": 0.53, "hole_mass_mₑ": 6.6, "hole_masses_by_direction_mₑ": {"along b": 4.4, "at 5° from the normal to the ab plane": 6.6, "at 5° from a": 13}, "hole_mass_within_layers_mₑ": 5.5, "hole_density_of_states_mass_mₑ": 4.4, "effective_density_of_valence_states_at_300_K_per_cm3": 2.3e+20, "valence_top_at": "Γ", "distance_to_the_next_valence_band_eV": 0.01}, "ground_state": {"method": "r²SCAN+rVV10", "program": "dft", "energy_above_hull_meV_per_atom": 40, "magnetic_order": "none"}, "notes_on_the_results": {"notes": ["HSE06 puts the valence top at zone-boundary point k = (0.5, 0, 0), so the holes' masses may differ from these."]}, "run_times": {"this_property": ["r²SCAN+rVV10 single point with band energies, 5 runs (32 atoms, 24 k-points): from 28 s (bands at 39 k-points) to 2.7 min (bands at 320 k-points) on 16 vCPUs (AMD EPYC), summing to 9.9 min.", "BoltzTraP2, band interpolation and Boltzmann transport (32 atoms, 8 bands, 501 irreducible k-points): 3 s on 4 vCPUs (AMD EPYC).", "Together these used 2.6 vCPU-hours."]}}